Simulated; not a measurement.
{"formula": "KHC3O2", "space_group": "P2_1/c", "property": "effective masses", "method": {"name": "r²SCAN without spin–orbit coupling or phonons, as the bare bands' conductivity masses, averaged over each edge's carriers at 300 K", "program": "The DFT code and BoltzTraP2 26.3.1"}, "notes": ["A carrier's mass is the harmonic mean over directions.", "The distance to the next band is the least at one k-point, among the states within 0.1 eV of the edge.", "A density-of-states mass gives the effective density of states at 300 K, and can lie under the conductivity mass where a band isn't parabolic.", "Values are capped at 50 mₑ. A heavier mass is only rough, and the interpolation's noise can make it far too light.", "Coordinates of k are in the reciprocal axes of the conventional cell.", "The remaining notes are on the crystal's structure and ground state.", "The gap in r²SCAN is typically 20 to 30% too narrow, by our tests."], "caution": "Some of these results are doubtful; see the notes after them.", "structure": {"cell": {"a": 3.93, "b": 11.183, "c": 8.36, "beta": 103.4}, "sites": [["K", "4e", 0.2435, 0.1642, 0.46], ["H", "4e", 0.3204, 0.6546, 0.6852], ["C", "4e", 0.3001, 0.6055, 0.4348], ["C", "4e", 0.4025, 0.5894, 0.6053], ["C", "4e", 0.4057, 0.5103, 0.3226], ["O", "4e", 0.1316, 0.6951, 0.367], ["O", "4e", 0.3172, 0.5278, 0.17]], "relaxed_in": "r²SCAN", "starting_structure": "a measured one from the Crystallography Open Database"}, "values": {"electron_mass_mₑ": 11, "electron_masses_by_direction_mₑ": {"at 8° from [101]": 5.2, "at 22° from a": 12, "along b": "over 50"}, "electron_density_of_states_mass_mₑ": 13, "effective_density_of_conduction_states_at_300_K_per_cm3": 1.1e+21, "conduction_bottom_at": "Γ", "distance_to_the_next_conduction_band_eV": 0.0, "hole_mass_mₑ": 30, "hole_masses_by_direction_mₑ": {"at 4° from a": 14, "at 4° from the normal to the ab plane": 50, "along b": "over 50"}, "hole_density_of_states_mass_mₑ": 22, "effective_density_of_valence_states_at_300_K_per_cm3": 2.6e+21, "valence_top_at": "near k = (0.14, 0.06, −0.53)", "distance_to_the_next_valence_band_eV": 0.0}, "ground_state": {"method": "r²SCAN", "program": "dft", "energy_above_hull_meV_per_atom": 223, "magnetic_order": "none"}, "notes_on_the_results": {"notes": ["Electrons, whose edge lies at Γ: 5.24 mₑ at 8° from [101], 11.8 at 22° from a and 350 along b, with a harmonic mean of 10.8. Their density-of-states mass, with all bands and valleys, is 12.5 mₑ. At the edge's own wavevector, the next band lies 0.01 eV higher. Among the states within 0.1 eV of the edge, that vertical distance falls to zero.", "Holes, whose edge lies at a point near k = (0.14, 0.06, −0.53): 13.6 mₑ at 4° from a, 49.9 at 4° from the normal to the ab plane and 120 along b, with a harmonic mean of 29.5. Their density-of-states mass, with all bands and valleys, is 21.9 mₑ. At the edge's own wavevector, the next band lies 0.02 eV lower. Among the states within 0.1 eV of the edge, that vertical distance falls to zero."], "on_the_method": {"known_error": "We have no test on bands as narrow as its electrons' and holes', whose masses depend strongly on the functional, and whose real carriers often hop as small polarons."}}, "run_times": {"this_property": ["r²SCAN single point with band energies, 4 runs (28 atoms, 24 k-points): from 9 s (bands at 52 k-points) to 33 s (bands at 320 k-points) on 16 vCPUs (AMD EPYC), summing to 88 s.", "r²SCAN single point with band energies (28 atoms, 24 k-points, bands at 2 k-points): 12 s on 4 vCPUs (AMD EPYC).", "BoltzTraP2, band interpolation and Boltzmann transport (28 atoms, 6 bands, 218 irreducible k-points): 4 s on 4 vCPUs (Intel Xeon).", "Together these used 25 vCPU-minutes."]}}